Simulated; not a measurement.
{"formula": "Sr3Mn2MoO9", "space_group": "P-3m1", "property": "plasma frequency and Fermi velocity", "method": {"name": "r²SCAN+U (U = 1.7 eV on Mn and 2.7 eV on Mo)", "program": "The DFT code and BoltzTraP2 26.3.1", "known_error": "In our tests on 28 metals, its plasma frequencies missed the measured ones by 13% in the median and were mostly too high, most of all in the magnets Fe and FeSn, at 1.7 and 2.6 times the measured."}, "notes": ["BoltzTraP2 interpolated the bands from 394 irreducible k-points. The sums over the Fermi surface are at 300 K, without spin–orbit coupling. The plasma frequency is Drude's, unscreened. All electrons are taken to have one mean free path λ, which isn't calculated. Correlations that make electrons heavier are left out.", "These figures depend on the U, and this method can leave a real Mott insulator metallic.", "These are the figures of the magnetic order that is given, and can change much with that order.", "The remaining notes are on the crystal's structure and ground state.", "r²SCAN+U can choose the wrong magnetic order, or give one to a crystal that really has none."], "caution": "Some of these results are doubtful; see the notes after them.", "values": {"plasma_frequency_eV": 0.95, "rms_fermi_velocity_1e5_m_per_s": 3.57, "resistivity_times_mean_free_path_1e-16_ohm_m2": 211, "lowest_plasma_frequency_eV": 0.67, "highest_plasma_frequency_eV": 1.07, "resistivity_times_mean_free_path_along_best_axis_1e-16_ohm_m2": 171, "resistivity_times_mean_free_path_along_worst_axis_1e-16_ohm_m2": 391, "spin_polarisation_of_current_percent": 100}, "structure": {"cell": {"a": 5.556, "c": 6.843}, "sites": [["Sr", "1a", 0, 0, 0], ["Sr", "2d", "1/3", "2/3", 0.3154], ["Mn", "2d", "1/3", "2/3", 0.8415], ["Mo", "1b", 0, 0, 0.5], ["O", "3e", 0.5, 0, 0], ["O", "6i", 0.1621, 0.8379, 0.6606]], "relaxed_in": "r²SCAN+U (U = 1.7 eV on Mn and 2.7 eV on Mo)", "starting_structure": "a calculated one from the Alexandria database"}, "ground_state": {"method": "r²SCAN+U", "program": "dft", "energy_above_hull_meV_per_atom": 9, "magnetic_order": "ferromagnetic", "kind_of_order_is_decided_in_this_method": false}, "notes_on_the_results": {"notes": ["The plasma frequency is 1.07 eV in the ab plane and 0.67 along c, with a root mean square of 0.95.", "The resistivity times λ is 171 × 10⁻¹⁶ Ω m² in the ab plane and 391 along c, with a harmonic mean of 211.", "The mean plasma frequency is 0.95 eV for the majority spin and 0.00 eV for the minority spin, which add in squares. In these sums the two spins have 0.03 and 0.00 states per eV and atom. With one relaxation time, the current's spin polarisation is 100%, in favour of the majority spin.", "In this method it has few carriers, whose number rests on a slight overlap of the bands, so these figures are only rough.", "The remaining notes are on the crystal's structure and ground state.", "The Mn ions lie on a symmetry axis and, by a rough count from the net moment, may have their d level partly filled, and no run started from a Jahn–Teller distortion that alternates from ion to ion. So r²SCAN+U could have missed a gap that needs such a distortion, or an order of the orbitals or charges.", "The crystal comes out as a metal with its U, which suits insulators: a U favours moments, and an order of charges or orbitals that would open a gap can be missed."]}, "run_times": {"this_property": ["r²SCAN+U single point with band energies, 5 runs (15 atoms, 486 k-points, spin-polarised): from 15 s (bands at 60 k-points) to 44 s (bands at 320 k-points) on 16 vCPUs (AMD EPYC), summing to 2.8 min.", "BoltzTraP2, band interpolation and Boltzmann transport, 3 runs (15 atoms, 3 bands): from 2 s (60 irreducible k-points) to 3 s (394 irreducible k-points) on 4 vCPUs (AMD EPYC), summing to 7 s.", "Together these used 45 vCPU-minutes."]}}